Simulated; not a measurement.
{"formula": "Y6WO12", "space_group": "R-3", "property": "electronic permittivity and Born charges", "method": {"name": "HSE06 perturbation theory, with the ions held, on the structure from r²SCAN", "program": "dft", "known_error": "In our tests of HSE06 on 19 crystals without moments, the electronic permittivity was typically 2% from the measured one, and at worst 35% too low."}, "notes": ["The indices and the reflectance, at normal incidence, hold well below the gap and above the vibrations, and the polarisability is by Clausius and Mossotti's relation. A single permittivity is a mean over directions, and the single index and the reflectance follow from the mean electronic permittivity. The principal indices are listed lowest first, and the birefringence is their spread.", "Tensors have x along a and y in the plane of a and b, and a Born tensor is that of the atom at its site's listed position, with a row for each direction of the field. An element's sites are numbered in the structure's order.", "The structure's stability wasn't tested in HSE06.", "The values leave out spin–orbit coupling.", "The remaining notes are on the crystal's structure and ground state.", "In a wide-gap oxide of Ti, V, Nb, Ta, Mo or W, the gap in r²SCAN is typically 0 to 15% below the measured edge of absorption, by our tests."], "values": {"electronic_permittivity": 3.96, "refractive_index": 1.99, "principal_refractive_indices": [1.958, 2.005, 2.005], "birefringence": 0.047, "reflectance_below_the_gap": 0.11, "electronic_polarisability_Å3_per_formula_unit": 30.4, "electronic_permittivity_tensor": [[4.02, 0, 0], [0, 4.02, 0], [0, 0, 3.83]], "born_charges_e": [{"site": "Y", "mean": 3.84, "tensor": [[3.98, 0.26, -0.29], [0.19, 3.74, -0.18], [-0.37, 0.16, 3.8]]}, {"site": "W", "mean": 7.61, "tensor": [[8.15, -0.25, 0], [0.25, 8.15, 0], [0, 0, 6.52]]}, {"site": "O1", "mean": -2.52, "tensor": [[-2.72, -0.24, -0.11], [-0.2, -2.53, 0.11], [-0.06, -0.03, -2.32]]}, {"site": "O2", "mean": -2.59, "tensor": [[-1.93, 0.72, -0.35], [0.65, -3.27, 1.03], [-0.41, 1.17, -2.56]]}]}, "structure": {"cell": {"a": 9.762, "c": 9.323}, "sites": [["Y", "18f", 0.0419, 0.2546, 0.6439], ["W", "3a", 0, 0, 0], ["O", "18f", 0.0318, 0.2234, 0.4002], ["O", "18f", 0.0377, 0.1825, 0.8878]], "relaxed_in": "r²SCAN", "starting_structure": "a measured one from the Crystallography Open Database"}, "ground_state": {"method": "r²SCAN", "program": "dft", "energy_above_hull_meV_per_atom": 0, "magnetic_order": "none"}, "run_times": {"this_property": ["HSE06 single point (19 atoms, 3×3×3 k-mesh): 27 s on 16 vCPUs (AMD EPYC).", "HSE06 DFPT permittivity and Born charges with their ground state (19 atoms, 3×3×3 k-mesh): 6.2 min on 16 vCPUs (AMD EPYC).", "Together these used 1.8 vCPU-hours."]}}